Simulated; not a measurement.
{"material": "amorphous SiO₂/largely crystalline HfO₂ with an oxide layer of 50% Ga and 50% Sc, at 3.6×10¹⁴ cations/cm²", "family": "thinner and thicker dipole layers between amorphous silica and largely crystalline hafnia", "design": {"dopant": "Sc", "codopant": "Ga", "share": 50, "cations": 4}, "added_cations_1e14_per_cm2": {"Ga": 1.81, "Sc": 1.81}, "method": "Learned potentials made this structure. NEP89 quenched the two films, and PET-MAD relaxed them, and then, with every mass set to 25 u, melted the middle of the stack at 5000 K, held it at 3200 K for 4.5 ps, cooled it to 1400 K in 9 ps and then to 100 K, and relaxed it. r²SCAN at 500 eV (PAW, Γ point, dipole correction) then relaxed it for up to 12 steps, towards 0.12 eV/Å. Atoms tagged 0 stayed where the potentials put them, and those tagged 2 moved as one body. The undoped stacks' and crystalline oxides' values were calculated beforehand in the DFT code, with the same PAW files. A threshold shift is the vacuum step of a blank, which is the same stack with a layer of HfO₂, less this stack's. The blank's layer has as many cations as this one. What HSE06 adds to the blank is taken from a blank with eight. No cell was tested for whether bonds still join the silica to the hafnia.", "check_against_measurements": "At this dose the method failed its check. With La, Al and Y, mean shifts from the blank were 0.165 V off, where predicting no shift gives 0.166, though the three came out in the measured order. From the stack with no layer, which wasn't the check's zero, they were 0.05 V off. The measured values were interpolated or scaled from other doses, and the other elements and quantities are unchecked at this one. No measured shift was compared for Ga. Measured with Sc alone, in other stacks: −0.05 V for a whole film of its oxide, with fixed charge taken out (Adachi et al., ECS Transactions 11(4), 157, 2007).", "limits": "There is no silicon channel, gate metal or fixed charge, and the layer was put at the interface by hand. The potentials have no explicit long-range electrostatics. PET-MAD's energies favour large dipoles more than r²SCAN's do, so it probably exaggerates differences between layers. The slab's free faces can set its gap. The melt's height is fixed by an assumed volume for each oxide, which the added thickness mostly repeats.", "note": "This is one small glass. Its step scatters from glass to glass by 0.6 to 1.2 V, depending on the layer, so only the mean of many is a prediction. A state's shares are as the DFT code divides it among the atoms, and another division would give other shares.", "zero_of_the_shifts": "The blank only adds HfO₂ to HfO₂, which should shift nothing, yet its vacuum step lies 0.21 ± 0.05 V from that of the stack with no layer, for an unknown cause. So the zero of these shifts is unsure by about that much, and those from the blank were mostly more negative than the measured ones. This layer's mean shift is negative from the blank and positive from the stack with no layer, so the calculation doesn't show which way it moves a threshold.", "threshold_shift_of_all_cells_V": {"mean": -0.055, "standard_error": 0.077, "cells": 127, "mean_from_the_stack_with_no_layer": 0.153}, "r2SCAN": {"vacuum_step_hafnia_less_silica_eV": -0.309, "slab_gap_eV": 4.032, "highest_filled_state_shares": {"O": 0.95, "Si": 0.0, "Hf": 0.05, "Ga": 0.0, "Sc": 0.0}, "lowest_empty_state_shares": {"O": 0.58, "Si": 0.07, "Hf": 0.17, "Ga": 0.13, "Sc": 0.04}, "threshold_shift_V": -1.222, "largest_force_left_eV_per_angstrom": 0.082, "dopants": {"Ga": {"effective_coordination_number": 3.62, "oxygen_bond_angstrom": 1.842, "share_of_its_oxygens_on_Si": 0.57, "share_of_its_oxygens_on_Hf": 0.29}, "Sc": {"effective_coordination_number": 4.5, "oxygen_bond_angstrom": 2.046, "share_of_its_oxygens_on_Si": 0.33, "share_of_its_oxygens_on_Hf": 0.67}}, "Si_O_Si_bridges": 44, "oxygens_on_one_Si": 8, "O_O_bonds": 0}, "structure_from_the_learned_potentials": {"cell_angstrom": [10.5, 10.5, 28.0], "elements": "O O O O O O Si O Si Si Si O O O O O Si Si Si O O O O O O Si Si Si O O O Si O O O O Si O O O O Si O O O O Si Si O O Si Si O O Si O O O O O Si Si Si Si O O O Si O O O Si O O Hf O O Hf Hf Hf O O O Hf O O O O Hf O O O Hf O O Hf O O O O Hf O Hf O O Hf O O O O O O Hf Hf Hf O Hf Hf O O O Hf Hf O Hf O O O Hf O Hf O O O O O O O O Hf Hf O O Hf Ga O O Sc O O O Sc Ga O", "tags": "0100011001001011101011011001110111101000011011110111000011000001101010102222111211211221221221212221112212222111221111111222111212112121212222111111111111", "positions_angstrom": [[2.609, 7.785, 8.416], [5.818, 6.069, 11.689], [5.663, 5.964, 8.633], [4.306, 8.141, 6.468], [8.296, 1.01, 6.305], [8.123, 9.745, 12.703], [8.661, 3.167, 11.282], [8.242, 5.737, 7.628], [5.286, 4.387, 8.567], [0.546, 4.158, 13.123], [10.488, 8.053, 6.582], [6.395, 3.799, 7.558], [1.876, 3.395, 12.634], [2.153, 3.563, 5.848], [5.135, 3.959, 10.121], [1.368, 9.759, 9.527], [1.686, 5.82, 11.096], [8.825, 5.439, 6.142], [1.289, 8.174, 9.224], [3.838, 4.085, 7.905], [5.197, 0.719, 10.712], [3.279, 5.643, 11.119], [0.274, 1.742, 6.138], [7.629, 4.39, 11.357], [5.851, 1.195, 13.409], [6.728, 1.001, 6.635], [0.624, 3.317, 6.382], [4.805, 0.544, 12.292], [7.731, 6.739, 9.946], [9.851, 0.032, 10.865], [6.477, 1.127, 8.263], [5.937, 0.109, 9.421], [0.958, 5.732, 12.63], [7.314, 10.011, 10.126], [4.535, 3.902, 12.633], [6.797, 8.0, 7.652], [0.419, 3.343, 9.472], [1.538, 8.068, 6.064], [9.853, 0.628, 8.333], [2.889, 5.972, 6.393], [6.051, 10.086, 6.211], [3.904, 8.768, 13.991], [1.073, 1.891, 9.845], [4.785, 4.361, 5.488], [3.444, 1.428, 12.362], [1.034, 4.597, 10.284], [3.318, 2.87, 13.025], [0.306, 0.466, 9.633], [9.567, 6.902, 5.844], [9.337, 3.175, 9.811], [8.3, 0.082, 11.287], [7.431, 6.025, 11.382], [9.976, 4.324, 5.812], [4.895, 9.647, 8.533], [7.15, 6.618, 8.445], [6.222, 2.207, 5.651], [2.846, 9.764, 14.725], [1.224, 7.268, 10.566], [7.487, 4.775, 5.379], [0.604, 3.731, 7.937], [3.409, 4.463, 6.371], [5.507, 8.925, 7.214], [6.265, 3.812, 5.937], [4.716, 4.931, 11.371], [4.464, 9.51, 12.615], [0.049, 7.833, 8.234], [9.82, 3.497, 12.342], [2.859, 7.511, 6.833], [5.005, 3.988, 16.393], [9.984, 9.557, 6.233], [8.024, 1.69, 11.632], [9.77, 0.587, 6.726], [8.759, 3.596, 20.607], [1.766, 8.847, 20.614], [7.009, 10.261, 21.092], [3.509, 1.201, 22.621], [10.442, 4.712, 18.988], [5.333, 0.821, 18.186], [1.732, 5.601, 18.44], [5.261, 2.348, 22.195], [0.436, 7.195, 18.154], [5.272, 8.385, 14.789], [3.515, 8.892, 22.572], [2.905, 2.756, 16.564], [3.045, 7.425, 13.608], [1.762, 6.125, 20.804], [7.012, 6.452, 22.616], [0.538, 6.612, 15.477], [7.011, 5.01, 21.091], [1.762, 3.597, 20.61], [5.124, 1.26, 16.228], [5.264, 3.594, 20.608], [3.51, 10.26, 21.096], [7.123, 10.452, 18.95], [8.761, 8.845, 20.61], [5.699, 2.651, 15.069], [0.012, 6.451, 22.619], [5.26, 0.873, 20.807], [7.011, 1.202, 22.617], [9.245, 1.885, 17.556], [9.533, 6.633, 16.658], [0.552, 9.489, 16.659], [8.76, 2.348, 22.192], [3.512, 3.643, 22.566], [8.282, 7.423, 15.106], [1.763, 7.596, 22.196], [1.762, 0.875, 20.806], [0.01, 1.203, 22.619], [3.513, 6.45, 22.617], [7.745, 10.127, 15.992], [6.627, 2.477, 18.29], [3.637, 5.082, 19.024], [0.011, 10.262, 21.095], [3.512, 5.01, 21.09], [8.776, 10.124, 17.878], [9.793, 1.033, 14.5], [5.316, 4.058, 18.389], [6.654, 8.238, 16.195], [7.08, 4.889, 18.968], [7.706, 2.539, 15.054], [1.982, 4.391, 16.938], [5.262, 7.597, 22.192], [1.761, 2.348, 22.194], [0.01, 8.893, 22.57], [4.729, 8.052, 18.652], [3.51, 9.981, 18.914], [5.828, 6.911, 17.488], [8.761, 0.872, 20.804], [1.495, 8.971, 18.333], [5.26, 8.845, 20.607], [9.815, 2.633, 15.723], [0.261, 4.035, 14.657], [5.262, 6.122, 20.802], [3.917, 2.358, 18.284], [7.009, 8.894, 22.567], [9.022, 4.604, 16.772], [7.011, 3.645, 22.568], [8.423, 8.168, 17.565], [0.008, 3.644, 22.566], [0.011, 5.012, 21.092], [8.762, 7.597, 22.195], [8.762, 6.124, 20.804], [10.47, 10.117, 19.02], [8.619, 3.606, 18.509], [8.909, 8.091, 13.466], [3.566, 2.761, 14.609], [1.269, 1.738, 16.076], [7.846, 0.621, 14.288], [5.426, 9.402, 17.396], [2.912, 7.436, 18.175], [8.412, 6.717, 12.415], [0.98, 10.35, 14.995], [1.304, 7.268, 14.002], [0.153, 8.68, 13.647]]}, "structure_after_r2SCAN": {"cell_angstrom": [10.5, 10.5, 28.0], "elements": "O O O O O O Si O Si Si Si O O O O O Si Si Si O O O O O O Si Si Si O O O Si O O O O Si O O O O Si O O O O Si Si O O Si Si O O Si O O O O O Si Si Si Si O O O Si O O O Si O O Hf O O Hf Hf Hf O O O Hf O O O O Hf O O O Hf O O Hf O O O O Hf O Hf O O Hf O O O O O O Hf Hf Hf O Hf Hf O O O Hf Hf O Hf O O O Hf O Hf O O O O O O O O Hf Hf O O Hf Ga O O Sc O O O Sc Ga O", "tags": "0100011001001011101011011001110111101000011011110111000011000001101010102222111211211221221221212221112212222111221111111222111212112121212222111111111111", "positions_angstrom": [[2.609, 7.785, 8.416], [5.72, 6.099, 11.665], [5.663, 5.964, 8.633], [4.306, 8.141, 6.468], [8.296, 1.01, 6.305], [7.964, 9.805, 12.682], [8.55, 3.198, 11.202], [8.242, 5.737, 7.628], [5.286, 4.387, 8.567], [0.37, 4.22, 13.1], [10.488, 8.053, 6.582], [6.395, 3.799, 7.558], [1.705, 3.459, 12.621], [2.153, 3.563, 5.848], [5.068, 3.983, 10.121], [1.342, 9.787, 9.53], [1.582, 5.857, 11.104], [8.825, 5.439, 6.142], [1.285, 8.2, 9.223], [3.838, 4.085, 7.905], [5.153, 0.752, 10.68], [3.175, 5.664, 11.09], [0.274, 1.742, 6.138], [7.524, 4.423, 11.269], [5.649, 1.26, 13.378], [6.728, 1.001, 6.635], [0.624, 3.317, 6.382], [4.646, 0.618, 12.229], [7.698, 6.772, 9.949], [9.781, 0.05, 10.87], [6.477, 1.127, 8.263], [5.911, 0.117, 9.418], [0.806, 5.78, 12.605], [7.274, 10.0, 10.104], [4.386, 3.966, 12.637], [6.797, 8.0, 7.652], [0.346, 3.373, 9.472], [1.538, 8.068, 6.064], [9.853, 0.628, 8.333], [2.889, 5.972, 6.393], [6.051, 10.086, 6.211], [3.66, 8.882, 13.923], [0.992, 1.928, 9.893], [4.785, 4.361, 5.488], [3.31, 1.542, 12.212], [0.921, 4.658, 10.259], [3.153, 2.929, 12.975], [0.265, 0.484, 9.661], [9.567, 6.902, 5.844], [9.249, 3.206, 9.739], [8.222, 0.114, 11.273], [7.335, 6.051, 11.368], [9.976, 4.324, 5.812], [4.895, 9.647, 8.533], [7.15, 6.618, 8.445], [6.222, 2.207, 5.651], [2.612, 9.892, 14.643], [1.178, 7.319, 10.57], [7.487, 4.775, 5.379], [0.604, 3.731, 7.937], [3.409, 4.463, 6.371], [5.507, 8.925, 7.214], [6.265, 3.812, 5.937], [4.613, 4.962, 11.358], [4.235, 9.597, 12.539], [0.049, 7.833, 8.234], [9.692, 3.532, 12.27], [2.859, 7.511, 6.833], [4.689, 4.043, 16.364], [9.984, 9.557, 6.233], [7.915, 1.724, 11.542], [9.77, 0.587, 6.726], [8.419, 3.651, 20.575], [1.426, 8.902, 20.582], [6.669, 10.316, 21.06], [3.169, 1.256, 22.589], [10.118, 4.779, 18.95], [5.004, 0.875, 18.16], [1.416, 5.661, 18.405], [4.921, 2.403, 22.163], [0.129, 7.263, 18.1], [5.021, 8.495, 14.726], [3.174, 8.947, 22.54], [2.63, 2.835, 16.51], [2.806, 7.528, 13.564], [1.422, 6.18, 20.772], [6.672, 6.507, 22.584], [0.236, 6.676, 15.424], [6.671, 5.066, 21.059], [1.422, 3.652, 20.578], [4.832, 1.313, 16.202], [4.924, 3.649, 20.576], [3.17, 10.315, 21.064], [6.79, 10.516, 18.919], [8.421, 8.9, 20.578], [5.445, 2.712, 15.082], [-0.328, 6.506, 22.587], [4.92, 0.929, 20.775], [6.671, 1.257, 22.585], [8.936, 1.96, 17.524], [9.241, 6.724, 16.628], [0.326, 9.566, 16.613], [8.42, 2.404, 22.16], [3.172, 3.698, 22.534], [7.995, 7.526, 15.075], [1.423, 7.651, 22.164], [1.421, 0.93, 20.774], [-0.33, 1.258, 22.587], [3.173, 6.505, 22.585], [7.439, 10.221, 15.981], [6.301, 2.54, 18.248], [3.315, 5.144, 18.993], [-0.329, 10.317, 21.063], [3.171, 5.066, 21.059], [8.456, 10.224, 17.872], [9.531, 1.106, 14.483], [4.989, 4.112, 18.371], [6.353, 8.329, 16.175], [6.749, 4.951, 18.936], [7.454, 2.597, 15.039], [1.693, 4.457, 16.902], [4.922, 7.652, 22.16], [1.421, 2.403, 22.162], [-0.33, 8.948, 22.538], [4.413, 8.094, 18.618], [3.18, 10.032, 18.88], [5.522, 6.982, 17.445], [8.421, 0.927, 20.772], [1.201, 9.044, 18.312], [4.919, 8.9, 20.576], [9.54, 2.714, 15.703], [0.007, 4.099, 14.616], [4.922, 6.178, 20.77], [3.589, 2.413, 18.241], [6.669, 8.949, 22.535], [8.726, 4.685, 16.734], [6.671, 3.7, 22.537], [8.126, 8.259, 17.526], [-0.332, 3.699, 22.534], [-0.329, 5.067, 21.06], [8.422, 7.652, 22.164], [8.422, 6.179, 20.773], [10.147, 10.168, 18.981], [8.301, 3.688, 18.474], [8.699, 8.149, 13.466], [3.335, 2.763, 14.557], [0.986, 1.825, 16.044], [7.599, 0.681, 14.27], [5.099, 9.457, 17.368], [2.6, 7.489, 18.145], [8.285, 6.724, 12.439], [0.734, 10.454, 14.962], [1.083, 7.368, 14.012], [-0.071, 8.765, 13.642]]}, "run_times": ["melt and quench of 2 cells with the learned potential PET-MAD, 64 runs (154 atoms): 1,962 to 5,348 s each on 4 vCPUs (AMD EPYC, Intel Xeon).", "r²SCAN relaxation, 128 runs (154 atoms): 89 to 797 s each on 16 vCPUs (AMD EPYC, Intel Xeon).", "HSE06 single point, 4 runs (154 atoms): 390 to 873 s each on 16 vCPUs (AMD EPYC, Intel Xeon)."]}